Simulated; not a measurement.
{"material": "amorphous Cu₂₅Nb₁₈.₈Ni₁₈.₈Ti₁₈.₈Zr₁₈.₈", "nominal_atomic_percent": {"Cu": 25.0, "Nb": 18.8, "Ni": 18.8, "Ti": 18.8, "Zr": 18.8}, "how_its_cells_were_made": "The learned potential PET-MAD-S 1.6 cooled 6 melts of about 101 atoms (starting temperature 1900 to 2200 K) at 15 to 17 K/ps, with its pressure corrected to DFT's, to 45% of their starting temperature, and then to 300 K in a few ps. VASP, in r²SCAN at one k-point, without spin, then relaxed each glass's atoms and volume at 0 K. So fast a quench leaves more disorder than a real glass has, and the composition may really crystallise or unmix.", "cell": "Number 1 of 6. One cell's values scatter about the glass's.", "atoms_in_the_cell": {"Cu": 25, "Nb": 19, "Ni": 19, "Ti": 19, "Zr": 19}, "structure": {"method": "A learned potential's quench, relaxed in r²SCAN by VASP.", "cubic_cell_side_angstrom": 11.685, "positions_angstrom": {"Cu": [[0.91, 7.25, 9.28], [6.0, 3.58, 0.2], [9.13, 0.52, 0.82], [1.96, 3.59, 0.72], [6.57, 10.5, 8.83], [7.7, 8.47, 8.98], [8.2, 7.59, 1.43], [2.71, 8.67, 8.16], [5.77, 8.85, 2.1], [6.95, 1.21, 4.69], [3.46, 9.14, 3.45], [2.02, 3.19, 8.33], [8.21, 2.86, 0.22], [4.52, 3.4, 7.89], [8.67, 11.68, 3.44], [5.64, 7.7, 4.14], [1.09, 10.59, 1.32], [5.62, 3.45, 2.6], [7.7, 10.19, 1.1], [4.12, 2.07, 1.25], [1.55, 2.13, 10.57], [9.14, 2.38, 2.64], [7.85, 5.99, 11.13], [4.66, 1.35, 3.68], [9.3, 2.75, 7.9]], "Nb": [[10.21, 0.06, 8.02], [8.54, 5.06, 6.74], [3.74, 3.47, 10.49], [0.45, 2.79, 4.1], [1.0, 5.91, 4.49], [5.75, 5.45, 6.54], [2.97, 4.72, 5.98], [3.55, 9.27, 0.74], [10.18, 4.58, 4.12], [0.62, 4.77, 10.16], [9.04, 5.02, 1.59], [0.43, 11.58, 5.56], [11.1, 0.54, 2.69], [7.52, 3.85, 4.22], [7.88, 6.35, 4.12], [0.25, 9.22, 7.38], [2.9, 10.53, 6.16], [10.25, 7.18, 5.77], [1.21, 8.04, 1.73]], "Ni": [[5.62, 10.74, 11.65], [11.24, 9.92, 3.23], [1.34, 1.48, 1.45], [3.69, 1.35, 9.05], [4.08, 4.72, 1.15], [9.21, 1.58, 10.17], [3.7, 7.75, 10.18], [9.04, 8.29, 11.0], [1.17, 6.96, 6.83], [9.38, 9.45, 7.67], [10.83, 9.48, 9.74], [4.6, 11.18, 2.07], [7.67, 0.96, 8.32], [4.44, 7.05, 0.76], [7.1, 2.72, 6.69], [5.08, 9.74, 7.06], [5.04, 5.32, 4.08], [0.13, 2.0, 6.9], [7.24, 6.13, 8.76]], "Ti": [[10.07, 10.1, 5.41], [6.17, 5.91, 1.86], [1.1, 8.85, 4.63], [1.42, 9.25, 10.66], [9.7, 4.52, 10.03], [5.21, 3.04, 5.33], [5.22, 5.68, 10.45], [10.29, 9.57, 0.91], [7.7, 11.13, 6.5], [0.49, 5.22, 1.91], [3.28, 6.6, 2.91], [5.28, 0.75, 7.34], [8.65, 10.69, 10.28], [2.3, 6.21, 11.53], [2.9, 5.79, 8.54], [5.25, 7.6, 8.35], [4.15, 10.21, 9.48], [10.98, 6.81, 11.59], [11.3, 2.36, 9.19]], "Zr": [[6.09, 1.06, 10.4], [7.36, 8.11, 6.39], [6.68, 1.05, 1.88], [2.67, 1.81, 6.06], [10.9, 2.9, 0.57], [2.95, 3.56, 3.27], [11.53, 4.6, 7.0], [1.55, 0.01, 8.56], [2.98, 0.21, 11.51], [9.58, 1.8, 5.43], [6.34, 8.36, 11.17], [8.13, 9.18, 3.6], [2.41, 0.04, 3.34], [7.03, 3.6, 9.15], [3.61, 7.55, 5.8], [5.42, 10.54, 4.55], [11.4, 0.08, 11.0], [9.96, 7.05, 8.69], [10.52, 7.32, 2.92]]}}, "density": {"method": "The volume that VASP's r²SCAN gave after the learned potential's quench.", "known_error": "Against 31 measured amorphous metals it was 3% high on average, and its root-mean-square error in a change was 9%.", "g_per_cm3": 7.4}, "resistivity": {"method": "Calculated by the Kubo–Greenwood formula, in r²SCAN without spin, by our plane-wave PAW DFT code, at 500 eV on a shifted 3×3×3 mesh. The formula's delta function is broadened to a half-width of 0.1 eV at 1/e of its height. The conductivity is averaged over the axes. The structure is VASP's relaxed one, with no thermal motion, so the temperature enters only by the Fermi function. Spin–orbit coupling, localisation beyond the cell, and a real sample's impurities, voids and surfaces are left out.", "known_error": "It narrowly missed our bar on 93 measured amorphous metals with under 40% of Mn, Fe and Co. It was about 10% low on average, and the root-mean-square error of the logarithm was 26% (32% among films), against 53% for one constant. By a split made afterwards, the 71 that are based on transition metals give 21% against 28%, with 83% of clearly different pairs in the right order, where our bar is 85%. All ten that measure over 300 µΩ cm came out at 0.4 to 0.7 of that. Only one of the 93 held nitrogen, and none was a boride or phosphide of an early transition metal.", "cautions": ["Some of these results are doubtful; see the notes after them."], "at_300_k_microohm_cm": 164.0, "at_other_broadenings_microohm_cm": {"0.05 eV": 168.0, "0.2 eV": 159.0, "0.4 eV": 152.0}, "notes_on_the_results": {"cautions": ["In this cell, the program found no broadening at which the conductivity is level at 300 K.", "Among the checked alloys that were calculated at 100 to 200 µΩ cm, one constant did as well as this method (22%), so a small difference from another such alloy may not be real."]}}, "density_of_states": {"method": "Our sums over the same levels, in r²SCAN without spin, by our plane-wave PAW DFT code, each broadened by exp(−x²/s²) with s = 0.15 eV, and counting both spins.", "known_error": "It wasn't checked against measurements. A measured Sommerfeld coefficient is larger than the bare one, by the electrons' coupling to vibrations and spins.", "at_the_fermi_level_per_ev_and_atom": 0.88}, "run_times": ["r²SCAN ground state and Kubo–Greenwood sums in our DFT code (101 atoms): 368 s on 16 vCPUs (AMD EPYC)."]}